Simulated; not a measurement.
{"material": "amorphous SiO₂/largely crystalline HfO₂ with an oxide layer of 50% Mg and 50% Sc", "family": "dipole layers between amorphous silica and largely crystalline hafnia", "design": {"dopant": "Sc", "codopant": "Mg", "share": 50}, "added_cations_1e14_per_cm2": {"Mg": 3.63, "Sc": 3.63}, "method": "Learned potentials made this structure. NEP89 quenched the two films, and PET-MAD relaxed them, and then, with every mass set to 25 u, melted the middle of the stack at 5000 K, held it at 3200 K for 4.5 ps, cooled it to 1400 K in 9 ps and then to 100 K, and relaxed it. r²SCAN at 500 eV (PAW, Γ point, dipole correction) then relaxed it for up to 12 steps, towards 0.12 eV/Å. Atoms tagged 0 stayed where the potentials put them, and those tagged 2 moved as one body. The undoped stacks' and crystalline oxides' values were calculated beforehand in the DFT code, with the same PAW files. A threshold shift is the vacuum step of a blank, which is the same stack with a layer of HfO₂, less this stack's.", "check_against_measurements": "This method missed its check: for six elements, differences between mean shifts were 0.32 V off, where 0.25 was allowed and predicting no change gives 0.44. That supports a large change's direction, and not its size. The other quantities are unchecked. Measured with Sc alone, in other stacks: −0.05 V for a whole film of its oxide, with fixed charge taken out (Adachi et al., ECS Transactions 11(4), 157, 2007).", "limits": "There is no silicon channel, gate metal or fixed charge, and the layer was put at the interface by hand. The potentials have no explicit long-range electrostatics. PET-MAD's energies favour large dipoles more than r²SCAN's do, so it probably exaggerates differences between layers. The slab's free faces can set its gap. The melt's height is fixed by an assumed volume for each oxide, which the added thickness mostly repeats.", "note": "This is one small glass. Its step scatters from glass to glass by 0.6 to 1.2 V, depending on the layer, so only the mean of many is a prediction. A state's shares are as the DFT code divides it among the atoms, and another division would give other shares.", "zero_of_the_shifts": "The blank only adds HfO₂ to HfO₂, which should shift nothing, yet its vacuum step lies 0.26 ± 0.05 V from that of the stack with no layer, for an unknown cause. So the zero of these shifts is unsure by about that much, and those from the blank were mostly more negative than the measured ones.", "threshold_shift_of_all_cells_V": {"mean": -0.277, "standard_error": 0.072, "cells": 128, "mean_from_the_stack_with_no_layer": -0.012}, "r2SCAN": {"vacuum_step_hafnia_less_silica_eV": 0.613, "slab_gap_eV": 3.476, "highest_filled_state_shares": {"O": 0.96, "Si": 0.0, "Hf": 0.04, "Sc": 0.0, "Mg": 0.0}, "lowest_empty_state_shares": {"O": 0.66, "Si": 0.22, "Hf": 0.0, "Sc": 0.07, "Mg": 0.04}, "threshold_shift_V": -2.008, "largest_force_left_eV_per_angstrom": 0.442, "dopants": {"Mg": {"effective_coordination_number": 3.88, "oxygen_bond_angstrom": 2.01, "share_of_its_oxygens_on_Si": 0.73, "share_of_its_oxygens_on_Hf": 0.53}, "Sc": {"effective_coordination_number": 4.41, "oxygen_bond_angstrom": 2.062, "share_of_its_oxygens_on_Si": 0.59, "share_of_its_oxygens_on_Hf": 0.35}}, "Si_O_Si_bridges": 40, "oxygens_on_one_Si": 16, "O_O_bonds": 0}, "structure_from_the_learned_potentials": {"cell_angstrom": [10.5, 10.5, 28.0], "elements": "O O Si O Si O O O O O Si Si O O O O O O O Si O O Si O O O O O Si O O O O Si O Si O Si O O Si O O O Si O O O Si O Si Si Si Si Si O O O O O O O O O Si Si Si Si O Si O Si O O O Hf O O O O O O O Hf Hf O O O O O Hf Hf O O O O O O Hf Hf O O Hf O Hf O O Hf Hf O Hf Hf O O Hf O Hf O O Hf O O O O O O Hf O Hf O O Hf O O O Hf O Hf Hf O O Hf Hf O O Sc O Sc Mg O O Mg Sc O O O O Sc O Mg Mg O", "tags": "111011001000011111000100110010101011101010011011010000000011000001111111212212121112222111212211112111111221122112221222212122221122111211222112111111111111111111", "positions_angstrom": [[1.948, 3.365, 11.742], [10.071, 4.299, 9.158], [1.404, 0.685, 9.145], [2.556, 7.418, 8.509], [2.927, 2.08, 11.549], [0.516, 1.364, 14.266], [2.048, 0.667, 7.682], [3.734, 3.728, 5.749], [1.379, 9.638, 9.663], [0.396, 8.59, 7.465], [4.088, 7.032, 8.159], [5.14, 9.681, 6.63], [4.251, 5.845, 7.072], [5.618, 1.368, 14.657], [4.766, 9.723, 15.942], [3.654, 7.061, 16.543], [0.291, 7.412, 9.838], [0.743, 5.5, 11.912], [7.866, 5.01, 7.36], [4.957, 4.532, 6.433], [5.914, 10.472, 7.832], [8.116, 0.062, 9.286], [1.022, 4.642, 8.323], [4.654, 8.32, 7.369], [9.751, 3.668, 13.544], [6.449, 8.722, 9.945], [7.579, 8.41, 7.66], [7.849, 2.363, 8.099], [1.495, 0.316, 13.595], [9.134, 9.117, 5.588], [2.788, 1.078, 12.831], [1.551, 3.405, 7.411], [7.277, 4.353, 9.721], [1.189, 8.236, 8.813], [8.352, 1.412, 13.773], [9.98, 5.055, 12.834], [4.234, 8.187, 11.232], [7.139, 3.821, 8.179], [3.39, 5.655, 11.67], [9.204, 5.132, 5.217], [2.027, 4.87, 11.195], [6.347, 9.361, 5.554], [3.873, 10.435, 5.957], [2.038, 4.911, 9.55], [5.978, 0.336, 15.841], [7.524, 7.031, 5.473], [6.129, 6.423, 11.637], [10.388, 1.302, 8.982], [2.306, 0.413, 6.099], [2.41, 1.452, 10.143], [7.704, 5.474, 5.811], [7.001, 9.549, 8.655], [0.225, 5.644, 5.604], [2.143, 3.384, 5.869], [7.676, 8.526, 6.035], [5.615, 3.677, 7.65], [6.231, 4.824, 5.405], [2.024, 1.841, 5.365], [5.028, 6.555, 9.38], [8.734, 2.485, 10.567], [0.423, 7.21, 5.148], [0.58, 5.734, 7.198], [1.295, 9.807, 5.433], [1.266, 4.502, 5.04], [0.193, 8.676, 5.873], [5.579, 7.533, 10.604], [8.798, 7.611, 13.888], [8.796, 1.512, 9.192], [0.466, 3.421, 16.113], [8.878, 4.12, 10.221], [8.93, 8.418, 12.466], [3.418, 7.252, 12.303], [9.263, 6.875, 21.126], [0.306, 3.582, 18.664], [7.514, 9.628, 22.899], [5.766, 8.339, 22.519], [4.198, 1.008, 19.375], [2.268, 4.355, 20.936], [6.066, 6.209, 17.139], [4.018, 1.945, 22.958], [8.978, 2.065, 17.358], [4.414, 2.741, 11.621], [7.898, 3.791, 15.657], [9.27, 3.096, 22.524], [0.515, 0.511, 21.425], [5.772, 4.347, 20.939], [0.519, 1.945, 22.953], [1.01, 6.982, 16.555], [2.467, 5.013, 17.577], [5.412, 3.669, 17.63], [9.264, 8.34, 22.518], [9.124, 7.278, 18.878], [4.011, 9.629, 22.893], [7.515, 7.188, 22.946], [2.696, 1.39, 17.083], [2.143, 9.167, 17.517], [4.142, 6.112, 19.162], [7.465, 6.105, 19.374], [7.515, 5.756, 21.419], [5.841, 7.389, 18.886], [7.564, 0.966, 19.324], [0.572, 6.445, 19.139], [7.367, 4.659, 17.335], [4.664, 4.585, 14.881], [3.808, 10.384, 17.747], [4.013, 7.19, 22.945], [4.016, 4.385, 22.891], [2.58, 7.236, 18.264], [0.566, 8.931, 16.214], [0.511, 9.63, 22.89], [4.014, 5.758, 21.419], [0.511, 5.087, 17.267], [5.659, 0.988, 17.332], [7.52, 1.943, 22.96], [4.016, 0.511, 21.431], [0.517, 4.386, 22.887], [4.276, 5.144, 16.814], [5.769, 9.598, 20.941], [2.266, 6.878, 21.121], [5.77, 3.093, 22.526], [2.268, 1.625, 21.137], [10.355, 0.376, 16.456], [5.765, 6.872, 21.129], [9.838, 8.796, 17.824], [2.263, 9.601, 20.936], [9.268, 4.35, 20.936], [2.268, 3.097, 22.522], [5.769, 1.622, 21.144], [9.379, 2.352, 15.258], [7.478, 3.523, 19.003], [9.266, 1.626, 21.14], [7.517, 0.508, 21.432], [4.246, 8.611, 18.734], [7.446, 8.575, 18.552], [7.346, 7.098, 14.311], [2.264, 8.342, 22.515], [9.773, 6.302, 13.799], [5.855, 2.159, 18.953], [0.515, 5.76, 21.414], [7.52, 4.384, 22.894], [9.26, 9.601, 20.939], [9.212, 2.601, 19.309], [0.873, 1.803, 17.498], [0.516, 7.19, 22.941], [1.952, 7.78, 12.473], [5.935, 5.948, 13.739], [9.069, 5.836, 17.412], [8.504, 10.359, 17.693], [8.068, 2.95, 12.719], [1.985, 9.632, 14.652], [8.846, 4.908, 11.602], [9.286, 10.272, 13.51], [4.974, 2.906, 13.776], [0.193, 1.004, 19.231], [7.484, 10.325, 15.971], [6.381, 4.006, 12.841], [9.531, 8.698, 14.849], [0.308, 8.356, 11.599], [4.268, 7.211, 13.674], [3.599, 8.411, 15.124], [5.527, 4.531, 11.115], [0.518, 10.176, 12.426]]}, "structure_after_r2SCAN": {"cell_angstrom": [10.5, 10.5, 28.0], "elements": "O O Si O Si O O O O O Si Si O O O O O O O Si O O Si O O O O O Si O O O O Si O Si O Si O O Si O O O Si O O O Si O Si Si Si Si Si O O O O O O O O O Si Si Si Si O Si O Si O O O Hf O O O O O O O Hf Hf O O O O O Hf Hf O O O O O O Hf Hf O O Hf O Hf O O Hf Hf O Hf Hf O O Hf O Hf O O Hf O O O O O O Hf O Hf O O Hf O O O Hf O Hf Hf O O Hf Hf O O Sc O Sc Mg O O Mg Sc O O O O Sc O Mg Mg O", "tags": "111011001000011111000100110010101011101010011011010000000011000001111111212212121112222111212211112111111221122112221222212122221122111211222112111111111111111111", "positions_angstrom": [[2.071, 3.498, 11.69], [10.111, 4.292, 9.203], [1.444, 0.708, 9.154], [2.556, 7.418, 8.509], [3.098, 2.273, 11.398], [0.741, 1.752, 13.993], [2.048, 0.667, 7.682], [3.734, 3.728, 5.749], [1.445, 9.656, 9.64], [0.396, 8.59, 7.465], [4.088, 7.032, 8.159], [5.14, 9.681, 6.63], [4.251, 5.845, 7.072], [5.82, 1.916, 14.603], [5.002, 10.194, 15.784], [3.905, 7.485, 16.489], [0.239, 7.515, 9.861], [0.768, 5.595, 11.718], [7.866, 5.01, 7.36], [4.957, 4.532, 6.433], [5.914, 10.472, 7.832], [8.166, 0.036, 9.205], [1.022, 4.642, 8.323], [4.654, 8.32, 7.369], [9.911, 4.526, 13.916], [6.43, 8.804, 9.952], [7.579, 8.41, 7.66], [7.849, 2.363, 8.099], [1.686, 0.599, 13.407], [9.134, 9.117, 5.588], [3.042, 1.298, 12.709], [1.551, 3.405, 7.411], [7.321, 4.322, 9.732], [1.189, 8.236, 8.813], [8.621, 2.054, 13.796], [10.002, 5.478, 12.682], [4.148, 8.326, 11.105], [7.139, 3.821, 8.179], [3.37, 5.864, 11.674], [9.204, 5.132, 5.217], [2.1, 4.995, 11.123], [6.347, 9.361, 5.554], [3.873, 10.435, 5.957], [2.111, 4.967, 9.474], [6.22, 0.807, 15.716], [7.524, 7.031, 5.473], [6.134, 6.627, 11.649], [10.424, 1.27, 8.92], [2.306, 0.413, 6.099], [2.464, 1.552, 10.076], [7.704, 5.474, 5.811], [7.001, 9.549, 8.655], [0.225, 5.644, 5.604], [2.143, 3.384, 5.869], [7.676, 8.526, 6.035], [5.615, 3.677, 7.65], [6.231, 4.824, 5.405], [2.024, 1.841, 5.365], [5.051, 6.602, 9.377], [8.81, 2.396, 10.508], [0.423, 7.21, 5.148], [0.58, 5.734, 7.198], [1.295, 9.807, 5.433], [1.266, 4.502, 5.04], [0.193, 8.676, 5.873], [5.52, 7.647, 10.586], [8.756, 8.225, 13.644], [8.832, 1.491, 9.145], [0.886, 3.797, 16.065], [8.912, 4.011, 10.28], [8.749, 9.243, 12.363], [3.33, 7.474, 12.246], [9.546, 7.289, 21.033], [0.571, 4.011, 18.575], [7.796, 10.042, 22.806], [6.049, 8.753, 22.427], [4.484, 1.409, 19.27], [2.55, 4.769, 20.843], [6.302, 6.64, 17.082], [4.3, 2.359, 22.865], [9.301, 2.47, 17.272], [4.542, 3.002, 11.41], [8.026, 4.174, 15.628], [9.552, 3.51, 22.431], [0.798, 0.925, 21.332], [6.054, 4.761, 20.846], [0.802, 2.359, 22.86], [1.239, 7.397, 16.401], [2.674, 5.521, 17.617], [5.659, 4.09, 17.624], [9.547, 8.754, 22.425], [9.385, 7.732, 18.783], [4.293, 10.043, 22.801], [7.797, 7.601, 22.853], [3.025, 1.843, 16.99], [2.399, 9.603, 17.32], [4.423, 6.557, 19.067], [7.739, 6.555, 19.275], [7.798, 6.17, 21.326], [6.098, 7.845, 18.849], [7.857, 1.381, 19.226], [0.822, 6.947, 19.026], [7.602, 5.114, 17.304], [4.664, 4.98, 14.94], [4.095, 10.8, 17.636], [4.295, 7.603, 22.852], [4.298, 4.798, 22.798], [2.812, 7.708, 18.186], [0.754, 9.322, 16.044], [0.793, 10.044, 22.797], [4.296, 6.172, 21.326], [0.766, 5.512, 17.163], [5.968, 1.394, 17.244], [7.802, 2.357, 22.868], [4.298, 0.925, 21.339], [0.8, 4.8, 22.794], [4.492, 5.569, 16.888], [6.052, 10.012, 20.848], [2.548, 7.291, 21.029], [6.052, 3.507, 22.433], [2.551, 2.039, 21.044], [10.708, 0.864, 16.281], [6.048, 7.285, 21.036], [10.049, 9.247, 17.656], [2.545, 10.015, 20.843], [9.55, 4.764, 20.843], [2.551, 3.511, 22.429], [6.051, 2.036, 21.051], [9.827, 2.705, 15.236], [7.775, 3.934, 18.914], [9.548, 2.04, 21.047], [7.799, 0.922, 21.34], [4.488, 9.058, 18.654], [7.691, 9.027, 18.444], [7.42, 7.519, 14.16], [2.547, 8.755, 22.422], [9.698, 7.037, 12.933], [6.137, 2.565, 18.885], [0.797, 6.174, 21.321], [7.802, 4.798, 22.801], [9.542, 10.014, 20.846], [9.499, 3.014, 19.226], [1.211, 2.2, 17.485], [0.798, 7.604, 22.848], [1.858, 7.966, 12.416], [5.885, 6.363, 13.76], [9.331, 6.257, 17.328], [8.688, 10.78, 17.568], [7.907, 3.808, 13.671], [2.171, 9.976, 14.498], [8.857, 4.81, 11.658], [9.439, 10.926, 13.234], [4.81, 3.303, 13.813], [0.497, 1.403, 19.168], [7.724, 10.768, 15.788], [6.23, 4.424, 12.978], [9.745, 9.032, 14.653], [0.211, 8.586, 11.579], [4.234, 7.564, 13.588], [3.776, 8.832, 15.08], [5.689, 4.684, 11.115], [0.698, 10.46, 12.259]]}, "run_times": ["melt and quench of 2 cells with the learned potential PET-MAD, 64 runs (162 atoms): 2,001 to 4,975 s each on 4 vCPUs (AMD EPYC, Intel Xeon).", "r²SCAN relaxation, 128 runs (162 atoms): 108 to 693 s each on 16 vCPUs (AMD EPYC, Intel Xeon).", "HSE06 single point, 4 runs (162 atoms): 415 to 692 s each on 16 vCPUs (AMD EPYC)."]}